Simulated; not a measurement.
{"material": "amorphous Si₇₃Y₂₂B₅ oxide", "family": "silicate glasses and oxynitrides", "design": {"base": "Si", "second": "Y", "second_percent": 22, "third": "B", "third_percent": 5, "fourth": null, "fourth_percent": 0, "nitrogen": 0}, "nominal_atomic_percent": {"B": 1.75, "O": 65.1, "Si": 25.48, "Y": 7.68}, "method": "One cell of this glass, which learned potentials quenched from the melt and DFT then relaxed. One cell's values scatter about the glass's. Springs kept the hot anions from pairing. So fast a quench leaves more disorder than a real glass has, and the composition may really crystallise or unmix. VASP then calculated the cells in r²SCAN+rVV10 at one k-point, without spin. A cell counts as relaxed if no force is over 0.15 eV/Å. A learned potential proposes how the ions follow a strain or a field, and directions in which it slides are pinned. That can leave one cell's modulus a fifth too high. The moduli are Voigt's averages, an upper bound. Neighbours are counted within 1.32 times the cation's usual distance to its three nearest anions, and their means are over the cations. The mean bond length averages each kind of bond's median. The formation energy is from the elements' crystals and molecules, whose runs had their own cutoff and k-meshes, with no correction. The electrons' responses are plain r²SCAN's. The spectrum is of independent electrons on a finer mesh, with the empty bands raised by HSE06's shift. Tauc's line is fitted where α is 30,000 to 200,000 per cm, and no gap is given where it ends well below the cells' lowest transitions. The index is at 633 nm, from ε∞ in a finite field, with that spectrum's dispersion.", "check_against_measurements": {"summary": "Against measurements on dense films and bulk glasses of oxides and oxynitrides, this method's mean error, and its root-mean-square error in a change, were: density 1% low and 5% (45 cases); Young's modulus 18% low and 21% (29 cases); index 1% high and 3% (34 cases); dielectric constant κ 3% low and 37% (76 cases); Tauc gap 13% low and 23% (31 cases, and 1 with no value). Over amorphous materials of all sorts, they were 1% high and 2% for 50 bond lengths, and 1% high and 13% for 53 coordination numbers. No formation energy or thermal conductivity was compared.", "properties": {"density": {"bar": "met", "least_change_taken_as_resolved": "12%"}, "Young's modulus": {"bar": "missed, with an error in a change of 21% (23% among films), against a bar of 11% and 64% for predicting no change", "least_change_taken_as_resolved": "26%"}, "refractive index": {"bar": "missed, with an error in a change of 4.1% among films, against a bar of 3.5% and 19% for predicting no change", "least_change_taken_as_resolved": "7%"}, "dielectric constant κ": {"bar": "missed, with an error in a change of 37% (45% among films), against a bar of 15% and 90% for predicting no change", "least_change_taken_as_resolved": "57%"}, "Tauc gap": {"bar": "missed, with an error in a change of 23%, against a bar of 9% and 39% for predicting no change", "least_change_taken_as_resolved": "26%"}, "mean bond length": {"bar": "missed, with an error in a change of 2.7% among films, against a bar of 2% and 22% for predicting no change", "least_change_taken_as_resolved": "4%"}, "mean coordination number": {"bar": "missed, with an error in a change of 13% (15% among films), against a bar of 10% and 69% for predicting no change", "least_change_taken_as_resolved": "17%"}}}, "atoms_in_the_cell": {"B": 1, "O": 64, "Si": 26, "Y": 7}, "density_g_per_cm3": 2.934, "youngs_modulus_gpa": 74.897, "mean_coordination": 4.5, "mean_bond_length_angstrom": 1.823, "formation_energy_ev_per_atom": -3.125, "static_dielectric_constant": 6.394, "refractive_index": 1.593, "tauc_gap_ev": 6.609, "bulk_modulus_gpa": 50.877, "shear_modulus_gpa": 29.848, "electronic_dielectric_constant": 2.503, "hse06_gap_between_levels_at_gamma_ev": 6.136, "failures": [], "structure_from_the_learned_potential": {"cubic_cell_side_angstrom": 11.068, "positions_angstrom": {"B": [[4.259, 4.84, 7.038]], "O": [[0.056, 0.623, 10.474], [3.955, 3.281, 9.586], [7.415, 4.319, 9.809], [7.7, 8.784, 1.597], [8.734, 7.958, 4.787], [5.546, 1.296, 4.08], [5.22, 7.687, 8.416], [8.669, 4.065, 2.996], [3.51, 5.332, 2.705], [6.344, 10.983, 1.21], [2.918, 1.342, 4.05], [9.928, 7.227, 1.554], [11.036, 3.259, 10.25], [4.345, 1.524, 1.772], [7.025, 9.823, 3.921], [3.473, 5.973, 7.246], [4.066, 1.309, 7.914], [8.973, 2.813, 7.118], [4.174, 10.266, 3.064], [3.937, 8.91, 6.503], [2.055, 4.955, 9.689], [8.392, 7.481, 10.576], [1.106, 5.954, 1.862], [8.261, 1.438, 3.881], [0.355, 1.656, 5.044], [10.96, 10.196, 7.445], [8.713, 10.079, 6.034], [10.145, 1.795, 1.485], [1.68, 2.616, 8.424], [5.584, 6.804, 1.488], [1.22, 9.289, 10.521], [6.909, 2.085, 8.654], [9.658, 5.942, 6.414], [10.02, 10.149, 3.317], [1.378, 10.28, 4.417], [7.793, 5.619, 4.862], [10.385, 6.113, 3.883], [5.583, 10.239, 8.152], [8.81, 2.041, 10.365], [3.036, 10.266, 8.983], [4.752, 0.571, 10.338], [6.404, 2.343, 0.239], [7.678, 6.508, 8.406], [1.97, 0.459, 6.516], [8.746, 8.967, 8.467], [9.837, 9.635, 0.404], [0.212, 4.69, 7.909], [0.866, 7.237, 6.715], [2.595, 7.843, 8.952], [3.556, 3.656, 6.915], [8.999, 0.497, 8.057], [7.026, 1.117, 6.27], [0.954, 10.486, 1.725], [3.905, 8.875, 0.108], [6.592, 8.583, 6.27], [5.581, 4.881, 7.127], [6.049, 4.705, 2.966], [6.943, 3.342, 5.002], [1.206, 3.69, 3.066], [4.21, 5.925, 9.827], [2.526, 3.997, 0.76], [4.906, 4.603, 0.527], [10.311, 6.895, 8.787], [0.769, 8.194, 3.122]], "Si": [[3.361, 2.705, 8.194], [7.683, 9.143, 5.188], [3.479, 4.508, 10.579], [4.43, 0.065, 8.86], [5.43, 1.109, 0.636], [10.302, 1.977, 10.975], [4.237, 0.775, 3.248], [8.818, 7.448, 8.987], [9.201, 6.459, 4.914], [0.274, 10.301, 0.264], [2.771, 9.06, 10.096], [7.367, 4.399, 3.813], [6.936, 1.707, 4.755], [7.373, 2.74, 10.094], [0.474, 9.785, 3.14], [8.978, 8.289, 0.83], [0.031, 6.861, 2.605], [7.939, 1.616, 7.495], [4.964, 5.378, 1.979], [5.342, 8.884, 7.244], [0.948, 3.958, 9.165], [10.956, 6.237, 7.433], [3.811, 6.853, 8.542], [1.728, 0.744, 4.944], [9.361, 10.066, 7.487], [2.077, 4.663, 2.169]], "Y": [[6.355, 6.12, 10.378], [1.871, 9.195, 6.829], [8.274, 10.893, 2.401], [7.647, 4.697, 7.151], [10.346, 2.78, 3.365], [5.399, 9.05, 1.845], [0.079, 1.393, 7.245]]}}, "structure_relaxed_by_dft": {"cubic_cell_side_angstrom": 11.055, "positions_angstrom": {"B": [[4.252, 4.84, 7.013]], "O": [[0.033, 0.613, 10.456], [3.966, 3.29, 9.545], [7.389, 4.316, 9.755], [7.673, 8.767, 1.615], [8.698, 7.932, 4.736], [5.529, 1.289, 4.074], [5.222, 7.678, 8.415], [8.639, 4.068, 2.98], [3.494, 5.297, 2.694], [6.327, 10.983, 1.216], [2.906, 1.359, 4.037], [9.906, 7.207, 1.59], [11.015, 3.245, 10.216], [4.336, 1.558, 1.769], [7.038, 9.863, 3.95], [3.468, 5.98, 7.217], [4.083, 1.306, 7.885], [8.964, 2.789, 7.094], [4.149, 10.268, 3.033], [3.962, 8.931, 6.506], [2.047, 4.957, 9.674], [8.388, 7.449, 10.588], [1.099, 5.927, 1.857], [8.248, 1.441, 3.857], [0.335, 1.659, 5.041], [10.991, 10.199, 7.5], [8.787, 10.023, 6.042], [10.094, 1.796, 1.47], [1.689, 2.611, 8.412], [5.56, 6.792, 1.469], [1.207, 9.273, 10.506], [6.884, 2.07, 8.623], [9.637, 5.963, 6.429], [10.007, 10.126, 3.317], [1.375, 10.286, 4.413], [7.787, 5.59, 4.88], [10.393, 6.094, 3.907], [5.601, 10.228, 8.189], [8.791, 2.046, 10.314], [3.029, 10.268, 8.97], [4.725, 0.592, 10.336], [6.398, 2.352, 0.233], [7.671, 6.512, 8.402], [1.971, 0.487, 6.508], [8.769, 8.955, 8.499], [9.819, 9.607, 0.422], [0.227, 4.681, 7.874], [0.859, 7.26, 6.715], [2.589, 7.844, 8.925], [3.542, 3.656, 6.882], [8.985, 0.484, 8.058], [7.035, 1.064, 6.246], [0.95, 10.482, 1.722], [3.894, 8.863, 0.091], [6.631, 8.594, 6.302], [5.576, 4.878, 7.123], [6.027, 4.712, 2.982], [6.924, 3.32, 5.004], [1.196, 3.649, 3.046], [4.196, 5.919, 9.809], [2.519, 3.97, 0.741], [4.899, 4.59, 0.521], [10.312, 6.856, 8.809], [0.788, 8.182, 3.112]], "Si": [[3.366, 2.7, 8.161], [7.706, 9.146, 5.194], [3.477, 4.5, 10.555], [4.428, 0.075, 8.856], [5.417, 1.126, 0.637], [10.271, 1.97, 10.946], [4.222, 0.79, 3.234], [8.823, 7.429, 9.001], [9.188, 6.446, 4.918], [0.262, 10.285, 0.264], [2.754, 9.053, 10.071], [7.345, 4.387, 3.824], [6.924, 1.686, 4.744], [7.35, 2.738, 10.057], [0.476, 9.774, 3.139], [8.956, 8.262, 0.856], [0.041, 6.841, 2.62], [7.927, 1.59, 7.476], [4.951, 5.363, 1.975], [5.365, 8.887, 7.256], [0.948, 3.954, 9.144], [10.953, 6.238, 7.429], [3.805, 6.848, 8.522], [1.72, 0.766, 4.936], [9.392, 10.045, 7.515], [2.066, 4.629, 2.152]], "Y": [[6.342, 6.124, 10.348], [1.884, 9.204, 6.813], [8.266, 10.883, 2.387], [7.639, 4.686, 7.179], [10.315, 2.772, 3.359], [5.366, 9.032, 1.825], [0.077, 1.405, 7.249]]}}, "run_times": ["melt and quench on the learned potential PET-MAD-S 1.6 (with VASP's single points, to correct its pressure), 6 runs (98 to 103 atoms): 6,426 to 7,910 s each on 4 vCPUs (AMD EPYC).", "r²SCAN+rVV10 relaxation in VASP, 6 runs (98 to 103 atoms): 232 to 1,391 s each on 16 vCPUs (AMD EPYC, Intel Xeon).", "r²SCAN response to a field in VASP, 4 runs (98 to 103 atoms): 1,070 to 2,372 s each on 16 vCPUs (AMD EPYC, Intel Xeon).", "r²SCAN response to a field in VASP (again, by damped steps, as the Born charges had missed their sum rule), 3 runs (103 atoms): 2,059 to 5,847 s each on 16 vCPUs (AMD EPYC).", "r²SCAN+rVV10 force constants in VASP, 4 runs (98 to 103 atoms): 565 to 871 s each on 16 vCPUs (AMD EPYC).", "r²SCAN+rVV10 elastic constants in VASP, 6 runs (98 to 103 atoms): 1,012 to 1,666 s each on 16 vCPUs (AMD EPYC).", "HSE06 levels in VASP, 4 runs (98 to 103 atoms): 246 to 375 s each on 16 vCPUs (AMD EPYC, Intel Xeon).", "r²SCAN optical spectrum in VASP, 4 runs (98 to 103 atoms): 413 to 1,272 s each on 16 vCPUs (AMD EPYC, Intel Xeon)."]}